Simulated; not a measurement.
{"formula": "Ta4W3Ru", "space_group": "Pmmm", "property": "optical response and colour of a metal", "method": {"name": "r²SCAN", "program": "dft", "known_error": "In our tests on 21 metals, its reflectance near 633 nm missed the measured one by 4 percentage points in the median, but by 19 to 28 in copper, TiN and AuAl₂, and in an earlier test by 38 in VN."}, "notes": ["The spectrum is that of independent particles, without local fields or spin–orbit coupling. The free electrons' damping isn't calculated, but taken as 0.1 eV. The transitions between bands are smeared by 0.1 eV, and their lifetimes, which would smooth peaks and dips, are left out.", "A reflectance is a flat surface's at normal incidence, and the colour is that of its mirror reflection in daylight. They and ε are means over polarisations. The film is free-standing and has that mean ε, and the sunlight is AM1.5G. The sphere is far smaller than the wavelength, and a value for a range is a mean over photon energy.", "The lowest plasmon is taken as the first energy at which ε₁ rises through zero with an ε₂ under 2, or under 5 if that zero is sharp. The strongest peak of energy loss can lie far higher. Over 8 eV ε₁ often grazes zero, so the plasmon can be many eV wide, and another zero could have counted. Its energy hasn't been tested against measurement."], "structure": {"cell": {"a": 3.202, "b": 4.547, "c": 9.074}, "sites": [["Ta", "1a", 0, 0, 0], ["Ta", "1c", 0, 0, 0.5], ["Ta", "2r", 0, 0.5, 0.2523], ["W", "1f", 0.5, 0.5, 0], ["W", "2s", 0.5, 0, 0.2528], ["Ru", "1h", 0.5, 0.5, 0.5]], "relaxed_in": "r²SCAN", "starting_structure": "a calculated one from the Alexandria database"}, "values": {"unscreened_plasma_energy_of_free_electrons_eV": 5.79, "least_unscreened_plasma_energy_over_polarisations_eV": 5.48, "polarisation_of_plasmon_and_onset": "along a", "lowest_plasmon_eV": 15.59, "interband_onset_eV": null, "reflectance_percent": {"450 nm": 54, "550 nm": 56, "633 nm": 58, "650 nm": 59}, "permittivity_at_633_nm": {"ε1": -1.3, "ε2": 25}, "interband_ε2": {"0.5 eV": 67, "0.75 eV": 39, "1 eV": 34, "1.25 eV": 38, "1.5 eV": 32, "2 eV": 24, "3 eV": 18, "5 eV": 18}, "plasmonic_quality_−ε1/ε2_at_633_nm": 0.05, "colour_CIELAB": {"L*": 80, "a*": 0, "b*": 2, "C*": 2}, "sunlight_absorbed_by_an_opaque_piece_percent": 37, "daylight_through_a_10_nm_film_percent": 18, "width_of_hyperbolic_range_eV": 0.0, "absorption_of_a_small_sphere_in_water_um2_per_um3": {"400 to 700 nm": 12, "700 to 1350 nm": 4.2}, "mean_interband_ε2_from_800_to_2500_nm": 39}, "ground_state": {"method": "r²SCAN", "program": "dft", "energy_above_hull_meV_per_atom": 4, "magnetic_order": "none"}, "notes_on_the_results": {"notes": ["The DFT code found the electrons' ground state again for the spectrum, with its own PAW datasets, at the structure that an earlier build had relaxed. Since the spectrum nears the absorption edge of a shell in those datasets' cores, the DFT code then generated new datasets on the fly, with more valence electrons, and repeated the SCF. The spectrum is from those. The spectrum's ε₁ includes, at each photon energy, the part from the empty bands above those that are summed, and from the atoms' cores where their datasets allow that.", "The free electrons' plasma energy is 5.79 eV (6.1 along a, 5.7 along b and 5.5 along c). The plasmon is given for light polarised along a, where the crystal conducts best. That polarisation's ε₁ first rises through zero at 3.66 eV, but with an ε₂ of 15 that is too damped to count as a plasmon. The lowest zero that is sharp, or has little loss, is the plasmon at 15.59 eV.", "For light polarised along a, the ε₂ of the transitions between bands is already over 1 at 0.3 eV, the lowest energy that is looked at, so no onset is given. A clear window, in which it stays under 1 just above the plasmon, is looked for only where the plasmon lies under 5 eV.", "At 633 nm, depending on the polarisation, it reflects 60% along a, 57% along b and 58% along c, a contrast of 3 points.", "The absorption of a small sphere of it in water has no strong, clear peak between 0.5 and 5 eV, but rises to 28 μm² per μm³ by 5 eV. The sphere's plasmon needs ε₁ near −3.5 and a small ε₂.", "From 2.04 eV to 3.65 eV, ε₁ is negative for one polarisation and positive for another, and that is the widest of several such stretches. But to count as hyperbolic it has to be larger in size than ε₂ in both, and no such range is 0.05 eV wide. Within that stretch it comes nearest at 2.79 eV, where ε is −2.2 + 19i along a, 2.1 + 18i along b and −1.2 + 19i along c."]}, "run_times": {"this_property": ["r²SCAN single point with independent-particle optics (8 atoms, 448 k-points, 81 empty bands, k·p interpolation between 224 of the k-points): 2.1 min on 16 vCPUs (Intel Xeon)."]}}